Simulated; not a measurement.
{"formula": "Ba3Ag2Zn4", "space_group": "C2/m", "property": "relaxed structure and formation energy", "method": {"name": "r²SCAN", "program": "dft", "known_error": "On alloys and other crystals with few anions or none in our tests, it missed measured formation enthalpies by 0.05 eV per atom and volumes by 1.5% on average. Its competing phases and elements may have used any of our builds. Put on one zero, their energies agreed within 0.13 meV per atom in nine of ten, but about one magnetic run in fifty ended in another state."}, "notes": ["A learned potential took the relaxation's first steps, and DFT finished it. No distortion of lower symmetry was looked for, except any that an order of spins or orbitals brings, so the crystal may be unstable against one.", "The hull is built from a list of measured and predicted phases of these elements, in the same method. Most of those were relaxed by a learned potential and then loosely by DFT, which in a few left the potential's cell as it was.", "In our tests the cohesive energies of 22 transition metals missed by 0.4 eV per atom on average, and a compound carries its elements' errors in proportion.", "The states at the Fermi level are averaged over about 0.1 eV.", "A label such as Ba1 counts that element's sites, in the structure's order.", "The formation energy is relative to bcc Ba, fcc Ag and hcp Zn.", "Our list of phases has no other structure of this formula, so none was compared."], "structure": {"cell": {"a": 12.188, "b": 4.69, "c": 9.243, "beta": 101.76}, "sites": [["Ba", "2a", 0, 0, 0], ["Ba", "4i", 0.3311, 0, 0.333], ["Ag", "4i", 0.3891, 0, 0.7234], ["Zn", "4i", 0.052, 0, 0.3895], ["Zn", "4i", 0.2739, 0, 0.9486]], "relaxed_in": "r²SCAN", "before_relaxation": {"source": "a calculated one from the Alexandria database", "space_group": "C2/m", "cell": {"a": 12.238, "b": 4.761, "c": 9.338, "beta": 103.36}, "sites": [["Ba", "2a", 0, 0, 0], ["Ba", "4i", 0.3327, 0, 0.3341], ["Ag", "4i", 0.3887, 0, 0.7235], ["Zn", "4i", 0.0536, 0, 0.3889], ["Zn", "4i", 0.275, 0, 0.9478]]}}, "values": {"formation_energy_eV_per_atom": -0.232, "energy_above_hull_meV_per_atom": 27, "cohesive_energy_eV_per_atom": 2.2, "band_gap_eV": 0.0, "states_at_fermi_level_per_eV_per_atom": 0.63, "unenhanced_sommerfeld_coefficient_mJ_per_K2_per_mol_of_atoms": 1.47, "density_g_per_cm3": 5.71, "volume_Å3_per_atom": 28.74, "magnetic_order": "none", "dimensions_of_bonding": 3, "is_polar": false, "nearest_neighbours_Å": {"Zn–Zn": 2.62, "Ag–Zn": 2.72, "Ba–Zn": 3.47}, "neighbours": {"Ba1": "8 Zn (2 at 3.47, 2 at 3.53 and 4 at 3.58 Å) and 4 Ag at 3.53 Å", "Ba2": "8 Zn at 3.48 to 3.55 Å and 4 Ag (2 at 3.52, 1 at 3.53 and 1 at 3.55 Å)", "Ag": "3 Zn (2 at 2.72 and 1 at 2.74 Å) and 6 Ba (2 at 3.52, 3 at 3.53 and 1 at 3.55 Å)", "Zn1": "1 Zn at 2.62 Å, 2 Ag at 2.72 Å and 6 Ba (3 at 3.53, 1 at 3.54 and 2 at 3.55 Å)", "Zn2": "2 Zn at 2.64 Å, 1 Ag at 2.74 Å and 6 Ba at 3.47 to 3.58 Å"}, "lowest_mixture_of_other_formulas": [{"formula": "BaZn5", "space_group": "Cmcm", "share_of_atoms": 0.476, "formation_energy_eV_per_atom": -0.26, "structure_is_from": "the Materials Project"}, {"formula": "BaAg", "space_group": "Pnma", "share_of_atoms": 0.444, "formation_energy_eV_per_atom": -0.267, "structure_is_from": "the Materials Project"}, {"formula": "Ba2Zn3", "space_group": "Immm", "share_of_atoms": 0.079, "formation_energy_eV_per_atom": -0.215, "structure_is_from": "Alexandria"}], "energy_above_that_mixture_meV_per_atom": 27}, "notes_on_the_results": {"notes": ["The relaxed crystal is itself among the listed phases, one from Alexandria.", "No lower state came from starting with parallel spins."]}, "run_times": {"relaxation_and_ground_state": ["The learned potential PET-MAD, first guess at the structure, which DFT may not use (9 atoms): 14 s on 4 vCPUs (AMD EPYC).", "r²SCAN single point, 2 runs (9 atoms): 9 s (162 k-points, light settings) and 12 s (50 k-points, spin-polarised) on 4 vCPUs (AMD EPYC).", "r²SCAN single point, 3 runs (9 atoms): from 8 s (384 k-points) to 10 s (162 k-points, spin-polarised, light settings) on 16 vCPUs (AMD EPYC), summing to 28 s.", "r²SCAN relaxation (9 atoms, 162 k-points, 5 steps): 13 s on 16 vCPUs (AMD EPYC).", "r²SCAN single point with band energies (9 atoms, 200 k-points, bands at 252 k-points): 16 s on 16 vCPUs (AMD EPYC).", "Together these used 18 vCPU-minutes."]}}